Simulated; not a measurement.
{"formula": "BaAg6Sn4", "space_group": "P-6m2", "property": "electric field gradients and quadrupole couplings", "method": {"name": "r²SCAN", "program": "dft", "known_error": "In our tests on 74 crystals, 83 quadrupole couplings of various elements lay typically 10% from the measured ones, and within 25% four times in five, though small ones can be far off."}, "notes": ["The gradients are for atoms at rest. Vzz is the tensor's principal value of largest size. A coupling is the size of eQVzz/h, for the isotope's tabulated quadrupole moment Q (Stone, IAEA, INDC(NDS)-0833, 2021). A site's number counts its element's sites in the structure's order.", "Spin–orbit coupling is left out, which can move the gradients at and beside Sn. In our tests it moved some heavy elements' by next to nothing, and Bi's in Bi₂Se₃ by over half.", "The remaining notes are on the crystal's structure and ground state.", "r²SCAN puts grey tin, the reference for Sn, about 0.1 eV per atom too far below white tin, the metal (against the real difference in Mehl et al., arXiv:2010.07168). So a metal's formation energy can be about 0.1 eV too high for each Sn atom, as our fit to measured intermetallics also finds, with a wide scatter. That changes its energy above the hull only where elemental Sn is a competing phase."], "values": {"sites": {"Ba": {"Vzz_1e21_V_per_m2": -2.2, "asymmetry": 0.0, "Vzz_axis": "along c", "isotope": "137Ba", "quadrupole_coupling_size_MHz": 12.6, "highest_NQR_line_MHz": 6.29}, "Ag1": {"Vzz_1e21_V_per_m2": 1.55, "asymmetry": 0.26}, "Ag2": {"Vzz_1e21_V_per_m2": -3.26, "asymmetry": 0.18}, "Sn1": {"Vzz_1e21_V_per_m2": -3.23, "asymmetry": 0.0}, "Sn2": {"Vzz_1e21_V_per_m2": 4.75, "asymmetry": 0.29}}}, "structure": {"cell": {"a": 7.948, "c": 4.664}, "sites": [["Ba", "1a", 0, 0, 0], ["Ag", "3j", 0.5416, 0.4584, 0], ["Ag", "3k", 0.2097, 0.7903, 0.5], ["Sn", "1c", "1/3", "2/3", 0], ["Sn", "3k", 0.8013, 0.1987, 0.5]], "relaxed_in": "r²SCAN", "starting_structure": "a calculated one from the Alexandria database"}, "ground_state": {"method": "r²SCAN", "program": "dft", "energy_above_hull_meV_per_atom": 88, "magnetic_order": "none"}, "notes_on_the_results": {"notes": ["At Ag1, Ag2, Sn1 and Sn2, a coarser mesh of k-points may change the gradient by up to a quarter, or by 0.04 × 10²¹ V/m² where it is small."]}, "run_times": {"this_property": ["r²SCAN single point with electric field gradients (11 atoms, 896 k-points): 11 s on 16 vCPUs (AMD EPYC).", "r²SCAN single point with electric field gradients (11 atoms, 539 k-points): 35 s on 4 vCPUs (AMD EPYC).", "Together these used 5.3 vCPU-minutes."]}}